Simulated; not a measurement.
{"formula": "Nb12IrAl3", "space_group": "Pmmm", "property": "relaxed structure and formation energy", "method": {"name": "r²SCAN", "program": "dft", "known_error": "On alloys and other crystals with few anions or none in our tests, it missed measured formation enthalpies by 0.05 eV per atom and volumes by 1.5% on average. Its competing phases and elements may have used any of our builds. Put on one zero, their energies agreed within 0.13 meV per atom in nine of ten, but about one magnetic run in fifty ended in another state."}, "notes": ["A learned potential took the relaxation's first steps, and DFT finished it. No distortion of lower symmetry was looked for, except any that an order of spins or orbitals brings, so the crystal may be unstable against one.", "The values with spin–orbit coupling rest on a further run, with no atom moved. All the others leave it out.", "The hull is built from a list of measured and predicted phases of these elements, in the same method. Most of those were relaxed by a learned potential and then loosely by DFT, which in a few left the potential's cell as it was.", "In our tests the cohesive energies of 22 transition metals missed by 0.4 eV per atom on average, and a compound carries its elements' errors in proportion.", "The states at the Fermi level are averaged over about 0.1 eV.", "A label such as Nb1 counts that element's sites, in the structure's order.", "The formation energy is relative to bcc Nb, fcc Ir and fcc Al.", "Our list of phases has no other structure of this formula, so none was compared."], "values": {"formation_energy_eV_per_atom": -0.312, "energy_above_hull_meV_per_atom": 10, "cohesive_energy_eV_per_atom": 6.26, "band_gap_eV": 0.0, "states_at_fermi_level_per_eV_per_atom": 0.97, "unenhanced_sommerfeld_coefficient_mJ_per_K2_per_mol_of_atoms": 2.28, "density_g_per_cm3": 8.33, "volume_Å3_per_atom": 17.3, "magnetic_order": "none", "formation_energy_with_spin_orbit_eV_per_atom": -0.316, "band_gap_with_spin_orbit_eV": 0.0, "states_at_fermi_level_with_spin_orbit_per_eV_per_atom": 0.98, "dimensions_of_bonding": 3, "is_polar": false, "nearest_neighbours_Å": {"Nb–Nb": 2.47, "Nb–Al": 2.86, "Nb–Ir": 2.86}, "neighbours": {"Nb1 and Nb3": "10 Nb (2 at 2.47 to 2.62 and 8 at 3.14 to 3.17 Å), 2 Ir at 2.86 to 2.88 Å and 2 Al at 2.92 to 2.93 Å", "Nb2 and Nb4": "10 Nb (2 at 2.54 to 2.68 and 8 at 3.15 to 3.21 Å) and 4 Al at 2.86 to 2.91 Å", "Nb5": "10 Nb (2 at 2.56 to 2.61 and 8 at 3.14 to 3.21 Å), 1 Ir at 2.86 Å and 3 Al (2 at 2.89 and 1 at 2.92 Å)", "Ir": "12 Nb (8 at 2.86 and 4 at 2.88 Å) [icosahedron]", "Al1 and Al2": "12 Nb at 2.86 to 2.93 Å [icosahedron]"}, "lowest_mixture_of_other_formulas": [{"formula": "Nb6IrAl", "space_group": "Pm-3", "share_of_atoms": 0.5, "formation_energy_eV_per_atom": -0.383, "structure_is_from": "OQMD"}, {"formula": "Nb2Al", "space_group": "P4_2/mnm", "share_of_atoms": 0.375, "formation_energy_eV_per_atom": -0.349, "structure_is_from": "the Materials Project"}, {"formula": "Nb", "share_of_atoms": 0.125}], "energy_above_that_mixture_meV_per_atom": 10}, "structure": {"cell": {"a": 5.165, "b": 5.166, "c": 10.373}, "sites": [["Nb", "2m", 0, 0.2537, 0], ["Nb", "2n", 0, 0.2456, 0.5], ["Nb", "2s", 0.5, 0, 0.1192], ["Nb", "2s", 0.5, 0, 0.3707], ["Nb", "4x", 0.2523, 0.5, 0.2471], ["Ir", "1f", 0.5, 0.5, 0], ["Al", "1h", 0.5, 0.5, 0.5], ["Al", "2q", 0, 0, 0.252]], "relaxed_in": "r²SCAN", "before_relaxation": {"source": "a calculated one from the Alexandria database", "space_group": "Pmmm", "cell": {"a": 5.195, "b": 5.201, "c": 10.395}, "sites": [["Nb", "2m", 0, 0.2532, 0], ["Nb", "2n", 0, 0.2472, 0.5], ["Nb", "2s", 0.5, 0, 0.1209], ["Nb", "2s", 0.5, 0, 0.3715], ["Nb", "4x", 0.251, 0.5, 0.2473], ["Ir", "1f", 0.5, 0.5, 0], ["Al", "1h", 0.5, 0.5, 0.5], ["Al", "2q", 0, 0, 0.2526]]}}, "notes_on_the_results": {"notes": ["The relaxed crystal is itself among the listed phases, one from Alexandria.", "No lower state came from starting with parallel or opposed spins."]}, "run_times": {"relaxation_and_ground_state": ["The learned potential PET-MAD, first guess at the structure, which DFT may not use (16 atoms): 10 s on 4 vCPUs (Intel Xeon).", "r²SCAN single point, 2 runs (16 atoms): 18 s (144 k-points, light settings) and 30 s (48 k-points, spin-polarised) on 4 vCPUs (AMD EPYC).", "r²SCAN single point, 20 runs (16 atoms): from 7 s to 30 s (both of those: 144 k-points, spin-polarised, light settings) on 16 vCPUs (AMD EPYC), summing to 4.5 min.", "r²SCAN relaxation (16 atoms, 144 k-points, 7 steps): 19 s on 16 vCPUs (AMD EPYC).", "r²SCAN single point with band energies (16 atoms, 180 k-points, bands at 170 k-points): 16 s on 16 vCPUs (AMD EPYC).", "r²SCAN single point with density of states (16 atoms, 64 k-points, 512-point k-mesh for the density of states): 14 s on 16 vCPUs (AMD EPYC).", "r²SCAN+SOC single point with density of states (16 atoms, 64 k-points, 512-point k-mesh for the density of states): 33 s on 16 vCPUs (AMD EPYC).", "Together these used 97 vCPU-minutes."]}}